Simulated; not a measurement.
{"title": "Br₂ breaking the Si–Si chain bond of (*Si)(*SiF)₂SiF, on Si(110), with one F on each top Si atom", "sort": "cleavage of a chain bond", "process": "chemical etching, by neutral molecules or atoms in a vacuum, with no ions, light or solvent", "equation": "(*Si)(*SiF)₂SiF + Br₂(g) → (*Si)(*SiF)SiBrF + *SiBrF", "notation": "A star marks an atom that is bound to the rest of the solid, a dot a dangling bond, and (g) one molecule or atom in the gas.", "surface": "Si(110), with one F on each top Si atom. It was made from the H-ended face, with F in place of each H.", "molecules": ["Br₂, bromine"], "series": [{"series": "A molecule breaks one of a surface atom's bonds (the proton's relay: none; the surface: Si(110), with one F on each top Si atom; the site: 1; the bond: to *SiF (a chain bond); the atom's end groups: F; the atom's bonds to the solid: 3)", "what_changes": "the etchant", "here": "Br₂"}, {"series": "A molecule breaks one of a surface atom's bonds (the etchant: Br₂; the proton's relay: none; the atom's end groups: F; the atom's bonds to the solid: 3; the kind of bond: one to the solid)", "what_changes": "the surface and its site", "here": "Si(110), with one F on each top Si atom; site 1; (*Si)(*SiF)₂SiF; bond to *SiF (a chain bond)"}, {"series": "A molecule breaks one of a surface atom's bonds (the etchant: Br₂; the proton's relay: none; the surface: Si(110), with one F on each top Si atom; the site: 1; the atom's end groups at first: F; the kind of bond: one to the solid; the earlier steps' gas: F₂)", "what_changes": "the number of earlier steps on that atom", "here": "0, (*Si)(*SiF)₂SiF, bond to *SiF (a chain bond)"}], "method": {"slab": "The slab was cut from the bulk crystal, with 5 atomic layers and an H-capped back. The lowest layer and its H are held. For this record DFT relaxed all but the 24 held atoms of the slab's 84 (Si₆₀H₁₂F₁₂), in a periodic cell of 11.53 by 10.87 Å at 90° (1.25 nm²) that is 25 Å high. The cell's sides and the held atoms' places were set beforehand, with our DFT code, another plane-wave PAW code.", "dft": "Plane-wave PAW DFT in VASP 6.6.1, with a cutoff of 500 eV, a 2×2 mesh of k-points shifted from Γ by 0.5 and 0.5 of a step, Gaussian smearing of 0.01 eV and a dipole correction. Each gas is one molecule in a box, at the same cutoff. The PAW datasets are VASP's Br_GW, F_GW_new, H_GW and Si, whose projectors are applied in real space on slabs. Structures were converged on r²SCAN+rVV10's own forces, to 0.03 eV/Å unless a doubt says otherwise, by our optimiser, in which a learned potential only chooses the next point. Each energy is then a single point from a fresh start, with its total moment held at a whole number. Where a closed shell on a slab had orbitals that polarise easily, or a narrow gap, a start with opposed moments was tried too, and a triplet if that won, if the gap was narrow or, in r²SCAN+rVV10, if one atom had filled and empty levels close together. A molecule with a small gap was tried at other total moments. Other methods began from r²SCAN+rVV10's moments, and on a slab kept an open shell's total. The lowest state is given, and that search can miss a lower one. The values in HSE06-D3(BJ), rev-vdW-DF2 and RPBE are such single points on r²SCAN+rVV10's structures, and not those methods' own minima or saddles. RPBE has no dispersion term, so can put a state that dispersion binds, as it does a large adsorbed molecule, far too high. Short launches in RPBE start each run, seed its spins, and print the charges of r²SCAN+rVV10's orbitals, which they then hold still. Their energies and forces, of which VASP can warn, aren't used. HSE06's exact exchange is on VASP's coarser grid (PRECFOCK = Fast), which by an estimate puts about 1% of such cases off by 0.02 to 0.05 eV, or over 10% of a small value.", "search": "Paths were searched with the potential PET-MAD (PET-MAD-S 1.6, learned from r²SCAN without spin), with D3(BJ) added. From 2 choices of reacting atoms it relaxed 80 poses with the bonds half made, tried to climb from 2 of them to saddles, and drove the bonds from 26 other starts, and found 0 paths. One of the lowest paths was then tried in DFT. A path, or another reaction altogether, may exist. Beside those counts, a second search from 22 new starts, with another learned potential, offered DFT one further path. Paths that begin after some other reaction were refused. That was so for 22 of the first search's tries, so another reaction may come first. Products with no other broken bond were also sought from every side of the bond. In a further try DFT started again from 1 saddle of earlier searches, with the product at any like bond now counting. Of 1 start, none gave the step's new bonds with no other change, and 1 took the etchant to another atom or bond.", "zero_point_terms": "They are harmonic, from the vibrations of 10 atoms at and around the reacting bonds, with all the others held. DFT's are from central differences of 0.03 Å, which soften the turning of an X–H, so that a free H₂'s or HF's reads up to about 200i cm⁻¹. "}, "known_errors": ["Where 17 saddles from the same search were set against experiments, mostly for small molecules on silicon and metals, r²SCAN+rVV10's energy from the gas was off by 0.38 eV on average (70% of their mean size), and too low in 16. Against seven measured activation energies of eliminations from silanes, halodisilanes and germanes in the gas, r²SCAN+rVV10 with zero-point terms was off by 0.18 eV on average (8%), and missed our mark on the changes between like reactions (0.28 eV off, or about 100% of their mean size). On those molecules ωB97M-V (7%) and CCSD(T) (5%) met our marks. The highest step of one atom's removal didn't predict the measured activation energies of eight whole etches of Si and SiO₂, and missed our mark. Three of those, all by halogens or their atoms, had a stage for which no path to a stable product was found, and the other five were off by 0.8 eV on average (about 80%). These checks, and any counts of repeated searches, are from calculations in our DFT code, another code. The quickest 26 of 28 steps that were searched afresh in both codes had the same sort of outcome, though in one a search found only a part of the path. Their r²SCAN+rVV10 barriers and other energies differed by a mean 0.018 eV (under 2%), and by at most 0.05 eV but for two reaction energies (0.13 and 0.28 eV), whose searches probably found different products. The other 2 weren't compared.", "In a random 44 steps with a whole barrier, a harder search from another seed moved that by a mean 0.04 eV (3%), and lowered no highest saddle by over 0.05 eV, but in two it found only a barrier 0.3 or 0.5 eV (5 or 48%) higher. Of eight with a partial or stray path, it lowered one by 1.05 eV (75% of those barriers' mean). Of 11 with no barrier, it gave a saddle in one. ", "Energies are electronic ones, extrapolated to no smearing, with no zero-point, thermal or entropy terms and no spin–orbit coupling. They hold for this slab and coverage, and the slab's size wasn't varied for this case."], "doubts": ["In this step both of the molecule's halves form new bonds. A step in which one atom is taken and the rest escapes as a radical wasn't searched, and may be easier."], "reacting_bonds": {"mechanism_searched": "The reacting Si atom gains Br, and the Si atom from which it parts gains Br.", "where_the_product's_search_began": "directly", "bonds_to_form": ["Si49–Br85", "Si56–Br86"], "bonds_to_break": ["Br85–Br86", "Si49–Si56"]}, "outcome": "No path for this step was found, so the barrier is unknown. The search ended thus: “A fragment took another site first.” The product is the lowest that a separate search with the potential found, relaxed by DFT. But a freer search for the etchant's first reaction there, which has a record of its own, did find a path on which this bond parts.", "values": [{"quantity": "barrier", "definition": "No path was found.", "eV": null}, {"quantity": "adsorption energy", "definition": "The energy of the adsorbed complex less that of the reactants apart. It's negative where the gas binds, before it reacts. Only places near the reacting sites were searched.", "eV": {"r²SCAN+rVV10": -0.32, "HSE06-D3(BJ)": -0.3, "rev-vdW-DF2": -0.28, "RPBE": 0.27}, "agreement": "The slab's 3 methods with dispersion agree on the sign, and span 0.04 eV, or 12% of r²SCAN+rVV10's value. RPBE, without dispersion, has the opposite sign to r²SCAN+rVV10.", "zero_point_term_to_add_eV": {"r²SCAN+rVV10": 0.01}}, {"quantity": "reaction energy", "definition": "The energy of the surface after the step less that of the reactants apart. It's negative where the step releases energy.", "eV": {"r²SCAN+rVV10": -1.28, "HSE06-D3(BJ)": -1.19, "rev-vdW-DF2": -0.97, "RPBE": 0.35}, "agreement": "The slab's 3 methods with dispersion agree on the sign, and span 0.31 eV, or 24% of r²SCAN+rVV10's value. RPBE, without dispersion, has the opposite sign to r²SCAN+rVV10.", "zero_point_term_to_add_eV": {"r²SCAN+rVV10": 0.04}}], "states": {"about": "All of these are r²SCAN+rVV10's, unless a key names another method. An atom's number is its place in the cell, and a bonded neighbour is any atom within about 1.3 times the sum of the covalent radii, which at a saddle can be a mere contact. Energies count from the surface before the step, with any arriving gas far away. A slab's gap and edges are those of the whole thin slab at its k-points, surface states and underside included, so they aren't the material's own. Those points omit Γ, so they can overstate even the slab's gap, and serve only to compare states. Where a molecule has no bound empty level, its LUMO is a state of its box. The dipole is the whole cell's, and is positive where its positive end is on top. Bader's charges are left out where their basins were doubtful, and on a slab with covalent bonds between like atoms, where their signs can mislead. Hirshfeld's are on another scale, and are usually several times smaller. ", "in_order": [{"state": "the surface before the step", "is": "a minimum", "lengths_Å": {"Si49–Si56": 2.35}, "bonded_neighbours_Å": {"Si49": "F73 1.60, Si56 2.35, Si58 2.35, Si46 2.36", "Si56": "F80 1.60, Si53 2.35, Si49 2.35, Si38 2.36"}, "hirshfeld_charges_e": {"Si49": 0.18, "Si56": 0.18}, "gap_eV": {"r²SCAN+rVV10": 2.0, "HSE06-D3(BJ)": 2.43}, "band_edges_from_the_vacuum_eV": {"r²SCAN+rVV10": {"highest_filled": -7.01, "lowest_empty": -5.02}, "HSE06-D3(BJ)": {"highest_filled": -7.38, "lowest_empty": -4.95}}, "dipole_e_Å": -1.21}, {"state": "the arriving gas", "is": "a molecule of Br₂", "lengths_Å": {"Br85–Br86": 2.29}, "bonded_neighbours_Å": {"Br85": "Br86 2.29", "Br86": "Br85 2.29"}, "hirshfeld_charges_e": {"Br85": 0.0, "Br86": 0.0}, "homo_lumo_gap_eV": {"r²SCAN+rVV10": 2.64, "HSE06-D3(BJ)": 3.7}}, {"state": "the adsorbed complex", "is": "a minimum off the path, the lowest that was found with the gas whole, which may lie at another site", "energy_eV": -0.32, "lengths_Å": {"Br85–Br86": 2.29, "Br85–F73": 3.18, "Br85–Si58": 3.72}, "bonded_neighbours_Å": {"Si58": "F82 1.60, Si49 2.35, Si51 2.35, Si40 2.37", "F73": "Si49 1.61", "Br85": "Br86 2.29", "Br86": "Br85 2.29"}, "hirshfeld_charges_e": {"Si58": 0.16, "F73": -0.18, "Br85": 0.06, "Br86": 0.05}, "gap_eV": {"r²SCAN+rVV10": 1.99, "HSE06-D3(BJ)": 2.43}, "dipole_e_Å": -1.08}, {"state": "the surface after the step", "is": "a minimum", "energy_eV": -1.28, "lengths_Å": {"Si49–Br85": 2.21, "Si56–Br86": 2.19, "Br85–Br86": 3.71, "Si49–Si56": 3.61}, "bonded_neighbours_Å": {"Si49": "F73 1.62, F80 2.29, Br85 2.21, Si58 2.34, Si46 2.40", "Si56": "F80 1.64, Br86 2.19, Si53 2.31, Si38 2.34", "Br85": "Si49 2.21", "Br86": "Si56 2.19"}, "hirshfeld_charges_e": {"Si49": 0.21, "Si56": 0.2, "Br85": -0.01, "Br86": 0.01}, "gap_eV": {"r²SCAN+rVV10": 1.99, "HSE06-D3(BJ)": 2.44}, "band_edges_from_the_vacuum_eV": {"r²SCAN+rVV10": {"highest_filled": -6.79, "lowest_empty": -4.8}, "HSE06-D3(BJ)": {"highest_filled": -7.15, "lowest_empty": -4.71}}, "dipole_e_Å": -1.06, "other_bonds_since_the_reactants": "Si49–F80 formed"}]}, "structures": {"about": "Positions in Å of the reacting groups and the atoms that hold them, with the vacuum along +z. The minima and saddles are r²SCAN+rVV10's. The slab is periodic in its plane, so two bonded atoms may be printed a cell apart.", "the surface before the step": "Si38 3.84 6.79 12.96; Si46 5.77 2.72 12.96; Si49 5.77 4.09 14.88; Si53 1.92 4.08 14.89; Si56 3.84 5.43 14.88; Si58 7.69 5.43 14.88; F73 5.77 3.13 16.17; F80 3.84 6.38 16.17", "the surface after the step": "Si38 3.69 6.93 12.90; Si46 5.82 2.66 13.07; Si49 6.51 3.58 15.17; Si53 2.04 4.04 14.83; Si56 3.61 5.72 14.90; Si58 7.92 5.44 14.93; F73 7.65 2.49 15.56; F80 5.21 5.44 14.78; Br85 5.21 3.38 16.94; Br86 3.38 6.60 16.89"}, "run_times": ["r²SCAN+rVV10 relaxation in VASP, with the learned potential PET-MAD choosing the steps (84 atoms): 653 s on 16 vCPUs (AMD EPYC).", "r²SCAN+rVV10 single point in VASP, after a rough start in RPBE, 12 runs (84 to 86 atoms): 214 to 1,404 s each on 32 vCPUs (AMD EPYC, Intel Xeon).", "search for the step's paths with the learned potential PET-MAD and D3(BJ), 2 runs (86 atoms): 993 to 4,086 s each on 16 vCPUs (AMD EPYC).", "starts for a second search with the learned potential PET-MAD and D3(BJ), 2 runs (86 atoms): 179 to 213 s each on 8 vCPUs (AMD EPYC, Intel Xeon).", "searches for saddles and their ends with a learned potential, and not DFT, 2 runs (86 atoms): 74 to 155 s each on one shared H100.", "single points on a second search's paths with the learned potential PET-MAD and D3(BJ), 2 runs (86 atoms): 29 to 43 s each on 4 vCPUs (AMD EPYC, Intel Xeon).", "r²SCAN+rVV10 relaxation in VASP, with the learned potential PET-MAD choosing the steps, 8 runs (84 to 86 atoms): 302 to 846 s each on 32 vCPUs (AMD EPYC, Intel Xeon).", "r²SCAN+rVV10 relaxation of a molecule in VASP, with the learned potential PET-MAD choosing the steps (2 atoms): 223 s on 8 vCPUs (AMD EPYC).", "r²SCAN+rVV10 single point of a molecule in VASP, after a rough start in RPBE (2 atoms): 199 s on 8 vCPUs (AMD EPYC).", "r²SCAN+rVV10 search for saddles and their ends in VASP, with the learned potential PET-MAD choosing the steps, 2 runs (86 atoms): 6,686 to 38,668 s each on 32 vCPUs (AMD EPYC).", "search for the lowest product with the learned potential PET-MAD and D3(BJ) (86 atoms): 410 s on 16 vCPUs (AMD EPYC).", "rev-vdW-DF2 single point of a molecule in VASP, after a rough start in RPBE (2 atoms): 129 s on 8 vCPUs (Intel Xeon).", "RPBE single point of a molecule in VASP, after a rough start in RPBE (2 atoms): 41 s on 8 vCPUs (AMD EPYC).", "HSE06-D3(BJ) single point of a molecule in VASP, after a rough start in RPBE (2 atoms): 54 s on 8 vCPUs (Intel Xeon).", "rev-vdW-DF2 single point in VASP, after a rough start in RPBE, 7 runs (84 to 86 atoms): 227 to 733 s each on 16 vCPUs (AMD EPYC, Intel Xeon).", "RPBE single point in VASP, after a rough start in RPBE, 7 runs (84 to 86 atoms): 191 to 382 s each on 16 vCPUs (AMD EPYC, Intel Xeon).", "HSE06-D3(BJ) single point in VASP, after a rough start in RPBE, 7 runs (84 to 86 atoms): 865 to 16,893 s each on 32 vCPUs (AMD EPYC, Intel Xeon).", "r²SCAN+rVV10 force constants by finite differences in VASP, 7 runs (84 to 86 atoms): 5,090 to 7,953 s each on 32 vCPUs (AMD EPYC).", "r²SCAN+rVV10 force constants by finite differences in VASP (2 atoms): 281 s on 8 vCPUs (AMD EPYC).", "search for open lines to the bond with the learned potential PET-MAD and D3(BJ) (86 atoms): 235 s on 16 vCPUs (Intel Xeon).", "r²SCAN+rVV10 search for a direct attack in VASP, with the learned potential PET-MAD choosing the steps (86 atoms): 3,483 s on 32 vCPUs (AMD EPYC).", "search for an intact product with the learned potential PET-MAD and D3(BJ) (86 atoms): 194 s on 16 vCPUs (Intel Xeon)."]}